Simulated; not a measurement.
{"formula": "LiMg2RuH7", "space_group": "P6_3/mmc", "property": "Bader charges", "method": {"name": "r²SCAN, with Bader's analysis of the density", "program": "our DFT code", "known_error": "In our tests on over 100 crystals, our DFT code's and VASP's mean charges of an element differed by 0.01 e in the median, and by about 0.3 e at most, in perchlorates, where our DFT code's match a calculation with all the electrons."}, "notes": ["Sites are numbered by element in the order of the structure's list, and are given only where an element's atoms differ by 0.05 e or more.", "A Bader charge is not an oxidation state: in a salt it's usually smaller, and in an alloy it also counts how the atoms share the space.", "Our own script averages the atoms' charges, and gives any maximum of the density on a bond between two like atoms of a non-metal or metalloid to those atoms.", "The remaining notes are on the crystal's structure and ground state.", "The gap in r²SCAN is typically 20 to 30% too narrow, by our tests."], "values": {"mean_charges_e": {"Li": 0.9, "Mg": 1.69, "Ru": -0.37, "H": -0.56}, "charges_of_unlike_sites_e": {"H1": -0.84, "H2": -0.51}, "mean_basin_volumes_Å3": {"Li": 3.8, "Mg": 5.7, "Ru": 18.2, "H": 9.6}}, "structure": {"cell": {"a": 4.676, "c": 10.605}, "sites": [["Li", "2b", 0, 0, 0.25], ["Mg", "4f", "1/3", "2/3", 0.0755], ["Ru", "2a", 0, 0, 0], ["H", "2c", "1/3", "2/3", 0.25], ["H", "12k", 0.1658, 0.3316, 0.5951]], "relaxed_in": "r²SCAN", "starting_structure": "a measured one, of the deuterated compound, from the Crystallography Open Database"}, "ground_state": {"method": "r²SCAN", "program": "our DFT code", "energy_above_hull_meV_per_atom": 0, "magnetic_order": "none"}, "run_times": {"this_property": ["Our DFT code, r²SCAN single point with Bader charges (22 atoms, 256 k-points): 13 s on 4 vCPUs (AMD EPYC)."]}}